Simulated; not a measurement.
{"subject": "A step of wet etching: the In–O bond of InF₂(H₂O)–OIn(OH)₂(H₂O), attacked in water by F⁻, with 3 further water molecules", "context": "The cluster is a free molecule that stands for one site of In₂O₃, with no lattice to hold it. A metal starts with at most four neighbours here, fewer than it has in many solids, and so may react far more easily than its film. Its levels include its uptake of water, which is taken to be fast, so they aren't like for like with a nonmetal's. It can take up only the case's own few waters, which it shares with any second metal, so it may still have too few. The etchant is met in ammonium fluoride and buffered HF. Clusters and etchants are crossed systematically, so this needn't be a workable etch, and one step's rate isn't a film's etch rate.", "cluster_smiles": "[OH][In]([OH])(<-[OH2])[O:2][In:1](<-[OH2])([F])[F]", "etchant_smiles": "[F-:3]", "numbered_atoms": "1 is the centre, 2 leaves it, and 3 or an atom like it attacks. Protons on N, O, S and halogens are free to move, so the names are of the starting forms.", "total_charge": -1, "method": {"search": "A learned potential (OrbMol-v2), with a correction for the solvent that we fitted to DFT, searched at random for the complexes, intermediates and saddles, with protons passing directly or by way of the other molecules. It kept only paths on which the named etchant breaks the named bond, though a water may bind the centre too, and which leave the cluster's other bonds whole. So an attack by another of the molecules, on another bond or on a capping group may be faster. It also left out structures with a further bridge to a metal, which can be much lower. Most of that search ran on a quicker network that we taught to copy the potential, which then refined the lowest. A second search tried more of the waters on each metal, and other ways of sharing them and their protons, at the minima and saddles of the likelier paths, and a third did so again at those that then seemed to decide the barrier. DFT converged those that seemed clearly lower, and ωB97M-V chose among them. B3LYP-D4 binds each of a metal's ligands about 10 kJ/mol more weakly than ωB97M-V. That, and its liking for H₃O⁺, were then allowed for in choosing those forms, the paths and the side wells. All structures are closed shells, so no path by way of radicals, or of the solid's own electrons and holes, was searched.", "structures_and_vibrations": "B3LYP-D4 in PySCF, in a C-PCM continuum of water with SMD's radii (but at least 2 Å for metals), then converged the lowest candidates, followed each saddle downhill to both its ends by relaxations in short steps, and gave the vibrations, by differences of its forces. Its basis is def2-SVP on H to F, and def2-TZVP on heavier atoms without the main groups' f functions, with diffuse functions on N, chalcogens and halogens. Every structure, vibration and energy here is from DFT or beyond. ", "energies": "Final energies are single points by PySCF, in the def2-TZVPD basis with density fitting, in SMD's continuum of water at 25 °C, with SMD18's radii for Br and I and at least 2 Å for each metal. Elements past Kr have def2's scalar-relativistic core potentials, and there is no other relativity, no spin–orbit coupling and no counterpoise correction. The second continuum is C-PCM, with 1.2 times the van der Waals radii (1.32 Å for H, and at least 2.4 Å for metals) and no surface tensions. The values in a vacuum are on the same structures. There most ions with two or more negative charges don't bind their last electrons, which only the basis holds in. CCSD(T) is a composite estimate of its basis limit in a vacuum, with ωB97M-V's solvation energy added: Hartree–Fock in quadruple zeta, MP2's correlation extrapolated from triple and quadruple zeta (both by PySCF), and Psi4's DLPNO-CCSD(T) less its local MP2 in triple zeta, with its normal cut-offs, but for a tight one on pairs and looser ones on triples. The bases are jun-cc-pV(n+d)Z for H, B to F and Al to Cl, cc-pwCVnZ for the d block, and aug-cc-pwCVnZ less its highest diffuse shell for the heavier p block, with core potentials from Cu on. The d block's outer cores and the heavier p block's d shells are correlated, and other cores are frozen. On 14 small reactions of ours, the local approximation was 0.014 eV (0.6% of their mean size) from canonical CCSD(T) on average, and at most 0.04 eV (3%), and bound every complex a little too weakly.", "charges_and_bond_orders": "Charges, Wiberg's bond orders (both in intrinsic atomic orbitals) and frontier levels are ωB97M-V's in SMD. Atoms are numbered by their lines in that point's own structure, and angles are in degrees.", "free_energies": "A free energy adds to each method's energy the zero-point and thermal terms of a rigid rotor and harmonic oscillator, with Grimme's free-rotor entropy for soft modes, at 1 mol/L. Each state is the lowest arrangement that was found for it, with no symmetry number or entropy of conformers, so values are for one bond. Changes of conformer and of hydrogen bonds, the moves of protons away from an intermediate's centre or within the reactants' and products' complexes, and a metal's uptake of water are all taken to be fast.", "barriers_and_rates": "The barrier is the largest rise in free energy along the path, from the separate reactants, their complex, or any intermediate that is reached before that rise's top. B3LYP-D4, with estimated thermal terms, judges which minima off the path are so reached. But where such a minimum seemed deep enough to raise the barrier, and its way in lay within about 30 kJ/mol of that top, ωB97M-V at 25 °C settles it for all methods. Every method's barrier is along the path that is lowest by ωB97M-V, which needn't be its own lowest. Rates are Eyring's, with no tunnelling or recrossing. The continuum is that of pure water at 25 °C at every temperature, which is a rough stand-in for a hot or concentrated bath, and its own entropy is counted in the energy. Bringing molecules together costs a gas's entropy here, so a barrier from the separate reactants probably grows too fast with temperature, by roughly 15 kJ/mol in 100 K, and these rates give no reliable activation energy."}, "known_errors": "These calculations missed their check against measurements, in every method. On 31 measured rates of molecules in water, ωB97M-V's barriers are 13 kJ/mol (17%) off on average, which is over a hundredfold in rate. It orders 49 of 53 clearly different pairs of molecules' rates rightly, but its differences are about as far off as the measured ones are large. Against 19 etch rates of Si, Ge and their compounds, each taken as one site's barrier, it's 27 kJ/mol (30%) off, and orders only 16 of 21 clear pairs rightly, so it doesn't predict selectivities. Its 22 activation energies are 30 kJ/mol (51%) too low on average. No molecule tested an oxidation, fluoride's attack on Si, or any bond of Si or Ge but Si–O, and nothing tested HfO₂, ZrO₂, a low-k film or any III–V compound but AlN. For metals, ωB97M-V's barriers are 15 kJ/mol (29%) too low on average for eight exchanges on dissolved Al and Ga. Against nine etch rates of metals' oxides they are 44 (54%) too low, and order only 8 of 14 clear pairs rightly. In our own tests, three new searches in place of the one, with an earlier and less thorough way of following them up, moved 102 barriers by 4 kJ/mol (6%) on average, 13 of them by over 10, and by at most 26. Converging and vibrating the structures again in a triple-zeta basis on every atom moved 21 smaller cases' barriers by 1.2 kJ/mol (1.4%) on average, and by at most 4. The forces leave out the grid's response. Adding it, on a finer grid, moved 34 structures' free energies by 0.3 kJ/mol on average (0.4% of a typical barrier), and by at most 3.", "separate_reactants": {"about": "The zero of every level is the cluster alone at 1 mol/L, and the etchant together with its waters at 1 mol/L, each in the continuum. The cluster's form has OH(In) and OH(In)(In) in place of the named form's O(In)(In) and OH₂(In), since none was found that is clearly lower by ωB97M-V. Its metal has taken up no more water there, so the other levels include any that it then binds.", "cluster": {"centre": "In6", "centre's_charge": 1.76, "centre's_neighbours": [{"atoms": "In6–O5", "group": "OH(In), which leaves", "length_ang": 2.104, "bond_order": 0.42, "charge": -0.9, "hydrogen_bonds_accepted": 0}, {"atoms": "In6–O7", "group": "OH", "length_ang": 2.055, "bond_order": 0.54, "charge": -0.9, "hydrogen_bonds_accepted": 1, "angle_from_the_leaving_atom": 103}, {"atoms": "In6–F8", "group": "F", "length_ang": 2.02, "bond_order": 0.5, "charge": -0.69, "hydrogen_bonds_accepted": 0, "angle_from_the_leaving_atom": 108}, {"atoms": "In6–F9", "group": "F", "length_ang": 2.02, "bond_order": 0.49, "charge": -0.69, "hydrogen_bonds_accepted": 0, "angle_from_the_leaving_atom": 108}], "highest_filled_eV": -10.895, "lowest_empty_eV": -0.275, "imaginary_modes_counted_as_real_per_cm": ["20i"]}, "etchant_with_its_waters": {"molecules": "F⁻ + 3 H₂O", "highest_filled_eV": -11.043, "imaginary_modes_counted_as_real_per_cm": ["44i"]}}, "mechanism": "binding first: the metal takes a new group, beside its waters or in place of one, and the bond breaks afterwards", "lowest_path_found": [{"point": "the reactants' complex", "molecules": "In₂H₁₂O₈F₂ + F⁻", "free_energy_at_25_C_kJ_per_mol": {"ωB97M-V": -63.0, "PBE0-D3(BJ)": -47.5, "r²SCAN-D4": -79.1, "LC-ωPBE-D3(BJ)": -48.8, "ωB97M-V in C-PCM": -104.5}, "energy_without_thermal_terms_by_ωB97M-V_kJ_per_mol": -158.8, "centre": "In6", "centre's_charge": 1.6, "centre's_neighbours": [{"atoms": "In6–O5", "group": "OH(In), which leaves", "length_ang": 2.2, "bond_order": 0.33, "charge": -0.91, "hydrogen_bonds_accepted": 0}, {"atoms": "In6–O7", "group": "OH₂", "length_ang": 2.285, "bond_order": 0.28, "charge": -0.77, "hydrogen_bonds_accepted": 0, "angle_from_the_leaving_atom": 89}, {"atoms": "In6–F8", "group": "F", "length_ang": 2.083, "bond_order": 0.42, "charge": -0.73, "hydrogen_bonds_accepted": 0, "angle_from_the_leaving_atom": 170}, {"atoms": "In6–F9", "group": "F", "length_ang": 2.086, "bond_order": 0.42, "charge": -0.74, "hydrogen_bonds_accepted": 0, "angle_from_the_leaving_atom": 91}, {"atoms": "In6–O11", "group": "OH₂", "length_ang": 2.307, "bond_order": 0.26, "charge": -0.75, "hydrogen_bonds_accepted": 0, "angle_from_the_leaving_atom": 82}, {"atoms": "In6–O13", "group": "OH", "length_ang": 2.127, "bond_order": 0.45, "charge": -0.93, "hydrogen_bonds_accepted": 1, "angle_from_the_leaving_atom": 90}]}, {"point": "saddle 1", "what": "Between the two ends of its descents, In6–F10 forms.", "unstable_mode_per_cm": "92i", "that_mode_mostly_changes": ["In6–F10"], "free_energy_at_25_C_kJ_per_mol": {"ωB97M-V": -23.1, "PBE0-D3(BJ)": -14.4, "r²SCAN-D4": -39.9, "LC-ωPBE-D3(BJ)": -11.4, "ωB97M-V in C-PCM": -64.4}, "energy_without_thermal_terms_by_ωB97M-V_kJ_per_mol": -115.9, "centre": "In6", "centre's_charge": 1.62, "centre's_neighbours": [{"atoms": "In6–O5", "group": "OH(In), which leaves", "length_ang": 2.181, "bond_order": 0.36, "charge": -0.91, "hydrogen_bonds_accepted": 0}, {"atoms": "In6–O7", "group": "OH₂", "length_ang": 2.21, "bond_order": 0.32, "charge": -0.79, "hydrogen_bonds_accepted": 0, "angle_from_the_leaving_atom": 91}, {"atoms": "In6–F8", "group": "F", "length_ang": 2.075, "bond_order": 0.43, "charge": -0.73, "hydrogen_bonds_accepted": 0, "angle_from_the_leaving_atom": 171}, {"atoms": "In6–F9", "group": "F", "length_ang": 2.061, "bond_order": 0.45, "charge": -0.72, "hydrogen_bonds_accepted": 0, "angle_from_the_leaving_atom": 87}, {"atoms": "In6–F10", "group": "F", "length_ang": 2.983, "bond_order": 0.09, "charge": -0.71, "hydrogen_bonds_accepted": 2, "angle_from_the_leaving_atom": 82}, {"atoms": "In6–O13", "group": "OH", "length_ang": 2.097, "bond_order": 0.48, "charge": -0.93, "hydrogen_bonds_accepted": 1, "angle_from_the_leaving_atom": 89}]}, {"point": "intermediate 1", "what": "an intermediate with the bond whole, and a new group other than water on the metal", "molecules": "In₂H₁₀O₇F₃⁻ + H₂O", "free_energy_at_25_C_kJ_per_mol": {"ωB97M-V": -75.7, "PBE0-D3(BJ)": -59.1, "r²SCAN-D4": -90.8, "LC-ωPBE-D3(BJ)": -61.4, "ωB97M-V in C-PCM": -120.4}, "energy_without_thermal_terms_by_ωB97M-V_kJ_per_mol": -162.8, "centre": "In6", "centre's_charge": 1.62, "centre's_neighbours": [{"atoms": "In6–O5", "group": "OH(In), which leaves", "length_ang": 2.171, "bond_order": 0.36, "charge": -0.91, "hydrogen_bonds_accepted": 0}, {"atoms": "In6–O7", "group": "OH₂", "length_ang": 2.268, "bond_order": 0.28, "charge": -0.76, "hydrogen_bonds_accepted": 0, "angle_from_the_leaving_atom": 92}, {"atoms": "In6–F8", "group": "F", "length_ang": 2.077, "bond_order": 0.42, "charge": -0.73, "hydrogen_bonds_accepted": 0, "angle_from_the_leaving_atom": 175}, {"atoms": "In6–F9", "group": "F", "length_ang": 2.114, "bond_order": 0.36, "charge": -0.69, "hydrogen_bonds_accepted": 1, "angle_from_the_leaving_atom": 89}, {"atoms": "In6–F10", "group": "F", "length_ang": 2.082, "bond_order": 0.42, "charge": -0.74, "hydrogen_bonds_accepted": 0, "angle_from_the_leaving_atom": 91}, {"atoms": "In6–O13", "group": "OH₂", "length_ang": 2.243, "bond_order": 0.29, "charge": -0.77, "hydrogen_bonds_accepted": 0, "angle_from_the_leaving_atom": 84}]}, {"point": "saddle 2", "what": "Between the two ends of its descents, In6–O5 breaks.", "unstable_mode_per_cm": "110i", "that_mode_mostly_changes": ["O5–In6"], "free_energy_at_25_C_kJ_per_mol": {"ωB97M-V": -22.5, "PBE0-D3(BJ)": -10.6, "r²SCAN-D4": -39.1, "LC-ωPBE-D3(BJ)": -9.6, "ωB97M-V in C-PCM": -61.3}, "energy_without_thermal_terms_by_ωB97M-V_kJ_per_mol": -113.4, "centre": "In6", "centre's_charge": 1.64, "centre's_neighbours": [{"atoms": "In6–O5", "group": "OH(In), which leaves", "length_ang": 3.231, "bond_order": 0.06, "charge": -0.94, "hydrogen_bonds_accepted": 1}, {"atoms": "In6–O7", "group": "OH₂", "length_ang": 2.24, "bond_order": 0.3, "charge": -0.76, "hydrogen_bonds_accepted": 0, "angle_from_the_leaving_atom": 97}, {"atoms": "In6–F8", "group": "F", "length_ang": 2.073, "bond_order": 0.43, "charge": -0.73, "hydrogen_bonds_accepted": 0, "angle_from_the_leaving_atom": 75}, {"atoms": "In6–F9", "group": "F", "length_ang": 2.061, "bond_order": 0.44, "charge": -0.73, "hydrogen_bonds_accepted": 0, "angle_from_the_leaving_atom": 171}, {"atoms": "In6–F10", "group": "F", "length_ang": 2.076, "bond_order": 0.41, "charge": -0.68, "hydrogen_bonds_accepted": 1, "angle_from_the_leaving_atom": 81}, {"atoms": "In6–O13", "group": "OH", "length_ang": 2.095, "bond_order": 0.49, "charge": -0.92, "hydrogen_bonds_accepted": 1, "angle_from_the_leaving_atom": 72}]}, {"point": "the products' complex", "molecules": "InH₆O₃F₃ + InH₆O₅⁻", "free_energy_at_25_C_kJ_per_mol": {"ωB97M-V": -42.1, "PBE0-D3(BJ)": -27.3, "r²SCAN-D4": -58.0, "LC-ωPBE-D3(BJ)": -31.2, "ωB97M-V in C-PCM": -87.3}, "energy_without_thermal_terms_by_ωB97M-V_kJ_per_mol": -121.4, "centre": "In6", "centre's_charge": 1.64, "centre's_neighbours": [{"atoms": "In6–O5", "group": "OH(In), which leaves", "length_ang": 4.148, "bond_order": 0, "charge": -0.92, "hydrogen_bonds_accepted": 1}, {"atoms": "In6–O7", "group": "OH₂", "length_ang": 2.238, "bond_order": 0.29, "charge": -0.76, "hydrogen_bonds_accepted": 0}, {"atoms": "In6–F8", "group": "F", "length_ang": 2.08, "bond_order": 0.42, "charge": -0.74, "hydrogen_bonds_accepted": 0}, {"atoms": "In6–F9", "group": "F", "length_ang": 2.081, "bond_order": 0.42, "charge": -0.74, "hydrogen_bonds_accepted": 0}, {"atoms": "In6–F10", "group": "F", "length_ang": 2.08, "bond_order": 0.42, "charge": -0.74, "hydrogen_bonds_accepted": 0}, {"atoms": "In6–O11", "group": "OH₂", "length_ang": 2.236, "bond_order": 0.3, "charge": -0.77, "hydrogen_bonds_accepted": 0}, {"atoms": "In6–O13", "group": "OH₂", "length_ang": 2.228, "bond_order": 0.3, "charge": -0.77, "hydrogen_bonds_accepted": 0}]}], "barrier": {"at_25_C_kJ_per_mol": {"ωB97M-V": 53.2, "PBE0-D3(BJ)": 48.5, "r²SCAN-D4": 51.7, "LC-ωPBE-D3(BJ)": 51.8, "ωB97M-V in C-PCM": 59.2}, "range_over_the_methods_kJ_per_mol": 10.7, "that_range_as_percent_of_ωB97M-V's_barrier": 20, "by_ωB97M-V_it_runs": "from intermediate 1 to saddle 2", "its_parts_by_ωB97M-V_kJ_per_mol": {"energy_in_a_vacuum": 25.8, "the_continuum": 23.6, "zero_point_energy": 1.4, "thermal_enthalpy": -2.4, "minus_T_times_entropy": 4.9}, "the_same_rise_by_the_structures'_B3LYP-D4_kJ_per_mol": 50.5}, "rates": [{"celsius": 25, "barrier_by_ωB97M-V_kJ_per_mol": 53.2, "log10_of_the_rate_per_second_with_1_mol_per_L_of_etchant": {"ωB97M-V": 3.5, "PBE0-D3(BJ)": 4.3, "r²SCAN-D4": 3.7, "LC-ωPBE-D3(BJ)": 3.7, "ωB97M-V in C-PCM": 2.4}}, {"celsius": 80, "barrier_by_ωB97M-V_kJ_per_mol": 54.2, "log10_of_the_rate_per_second_with_1_mol_per_L_of_etchant": {"ωB97M-V": 4.8, "PBE0-D3(BJ)": 5.5, "r²SCAN-D4": 5.1, "LC-ωPBE-D3(BJ)": 5.1, "ωB97M-V in C-PCM": 4.0}}], "another_path": {"mechanism": "binding first: the metal takes a new group, beside its waters or in place of one, and the bond breaks afterwards", "points": ["the reactants' complex", "saddle 1", "intermediate 1", {"point": "saddle 3", "what": "Between the two ends of its descents, H20 moves from O11 to O5 and H22 moves from O3 to O11.", "unstable_mode_per_cm": "835i", "that_mode_mostly_changes": ["O5–H20", "O11–H20", "O3–H22"], "free_energy_at_25_C_kJ_per_mol": {"ωB97M-V": -16.8, "PBE0-D3(BJ)": -9.8, "r²SCAN-D4": -45.1, "LC-ωPBE-D3(BJ)": -8.8, "ωB97M-V in C-PCM": -61.2}, "energy_without_thermal_terms_by_ωB97M-V_kJ_per_mol": -90.2, "centre": "In6", "centre's_charge": 1.63, "centre's_neighbours": [{"atoms": "In6–O5", "group": "OH(In), which leaves", "length_ang": 2.226, "bond_order": 0.3, "charge": -0.8, "hydrogen_bonds_accepted": 1}, {"atoms": "In6–O7", "group": "OH₂", "length_ang": 2.253, "bond_order": 0.28, "charge": -0.76, "hydrogen_bonds_accepted": 0, "angle_from_the_leaving_atom": 86}, {"atoms": "In6–F8", "group": "F", "length_ang": 2.078, "bond_order": 0.42, "charge": -0.74, "hydrogen_bonds_accepted": 0, "angle_from_the_leaving_atom": 174}, {"atoms": "In6–F9", "group": "F", "length_ang": 2.081, "bond_order": 0.42, "charge": -0.74, "hydrogen_bonds_accepted": 0, "angle_from_the_leaving_atom": 91}, {"atoms": "In6–F10", "group": "F", "length_ang": 2.082, "bond_order": 0.41, "charge": -0.74, "hydrogen_bonds_accepted": 0, "angle_from_the_leaving_atom": 87}, {"atoms": "In6–O13", "group": "OH₂", "length_ang": 2.23, "bond_order": 0.3, "charge": -0.77, "hydrogen_bonds_accepted": 0, "angle_from_the_leaving_atom": 89}], "other_changing_bonds": [{"atoms": "In2–O5", "length_ang": 2.384, "bond_order": 0.22}, {"atoms": "O3–H22", "length_ang": 1.365, "bond_order": 0.3}, {"atoms": "O5–H20", "length_ang": 1.266, "bond_order": 0.37}, {"atoms": "O11–H20", "length_ang": 1.165, "bond_order": 0.47}, {"atoms": "O11–H22", "length_ang": 1.1, "bond_order": 0.54}], "other_imaginary_modes_counted_as_real_per_cm": ["45i"]}, {"point": "intermediate 2", "what": "an intermediate with the bond whole, and a new group other than water on the metal", "molecules": "In₂H₁₀O₇F₃⁻ + H₂O", "free_energy_at_25_C_kJ_per_mol": {"ωB97M-V": -34.3, "PBE0-D3(BJ)": -20.3, "r²SCAN-D4": -50.8, "LC-ωPBE-D3(BJ)": -21.0, "ωB97M-V in C-PCM": -71.8}, "energy_without_thermal_terms_by_ωB97M-V_kJ_per_mol": -115.3, "centre": "In6", "centre's_charge": 1.65, "centre's_neighbours": [{"atoms": "In6–O5", "group": "OH₂(In), which leaves", "length_ang": 2.339, "bond_order": 0.23, "charge": -0.7, "hydrogen_bonds_accepted": 0}, {"atoms": "In6–O7", "group": "OH₂", "length_ang": 2.214, "bond_order": 0.31, "charge": -0.77, "hydrogen_bonds_accepted": 0, "angle_from_the_leaving_atom": 85}, {"atoms": "In6–F8", "group": "F", "length_ang": 2.067, "bond_order": 0.44, "charge": -0.73, "hydrogen_bonds_accepted": 0, "angle_from_the_leaving_atom": 176}, {"atoms": "In6–F9", "group": "F", "length_ang": 2.065, "bond_order": 0.44, "charge": -0.73, "hydrogen_bonds_accepted": 0, "angle_from_the_leaving_atom": 87}, {"atoms": "In6–F10", "group": "F", "length_ang": 2.105, "bond_order": 0.38, "charge": -0.69, "hydrogen_bonds_accepted": 1, "angle_from_the_leaving_atom": 88}, {"atoms": "In6–O13", "group": "OH₂", "length_ang": 2.204, "bond_order": 0.32, "charge": -0.77, "hydrogen_bonds_accepted": 0, "angle_from_the_leaving_atom": 84}]}, {"point": "saddle 4", "what": "Between the two ends of its descents, In6–O5 breaks.", "unstable_mode_per_cm": "66i", "that_mode_mostly_changes": ["O5–In6"], "free_energy_at_25_C_kJ_per_mol": {"ωB97M-V": -19.1, "PBE0-D3(BJ)": 2.1, "r²SCAN-D4": -32.5, "LC-ωPBE-D3(BJ)": -2.5, "ωB97M-V in C-PCM": -61.7}, "energy_without_thermal_terms_by_ωB97M-V_kJ_per_mol": -97.2, "centre": "In6", "centre's_charge": 1.65, "centre's_neighbours": [{"atoms": "In6–O5", "group": "OH₂(In), which leaves", "length_ang": 2.831, "bond_order": 0.08, "charge": -0.71, "hydrogen_bonds_accepted": 0}, {"atoms": "In6–O7", "group": "OH₂", "length_ang": 2.236, "bond_order": 0.3, "charge": -0.77, "hydrogen_bonds_accepted": 0, "angle_from_the_leaving_atom": 85}, {"atoms": "In6–F8", "group": "F", "length_ang": 2.057, "bond_order": 0.45, "charge": -0.72, "hydrogen_bonds_accepted": 0, "angle_from_the_leaving_atom": 165}, {"atoms": "In6–F9", "group": "F", "length_ang": 2.093, "bond_order": 0.38, "charge": -0.7, "hydrogen_bonds_accepted": 1, "angle_from_the_leaving_atom": 61}, {"atoms": "In6–F10", "group": "F", "length_ang": 2.076, "bond_order": 0.43, "charge": -0.73, "hydrogen_bonds_accepted": 0, "angle_from_the_leaving_atom": 86}, {"atoms": "In6–O13", "group": "OH", "length_ang": 2.09, "bond_order": 0.49, "charge": -0.93, "hydrogen_bonds_accepted": 1, "angle_from_the_leaving_atom": 83}]}, "the products' complex"], "barrier_at_25_C_kJ_per_mol": {"ωB97M-V": 58.9, "PBE0-D3(BJ)": 61.2, "r²SCAN-D4": 58.4, "LC-ωPBE-D3(BJ)": 58.9, "ωB97M-V in C-PCM": 59.2}}, "net_reaction": {"about": "That bond's reaction with the neutral reagent, between separate molecules in the continuum with no explicit water, each at 1 mol/L but for water, which is pure. The form of [OH][In]([OH])(<-[OH2])[O][In](<-[OH2])([F])[F] that is used has OH(In) and OH(In)(In) in place of the named form's O(In)(In) and OH₂(In), since none was found that is clearly lower by ωB97M-V. Against eight measured equilibria, ωB97M-V's net reactions are 28 kJ/mol (109%) too favourable for the four in which HF replaces a borate's OH, and 6 (47%) off on average for the rest. Against the NBS tables (Wagman et al., J. Phys. Chem. Ref. Data 11, Suppl. 2, 1982), ωB97M-V in SMD hydrates a lone HF 14 kJ/mol (43%) too weakly, and a water 4 kJ/mol (16%) too strongly, which by itself makes the side with HF too high.", "smiles": "F + [OH][In]([OH])(<-[OH2])[O][In](<-[OH2])([F])[F] >> [OH2]->[In]([F])([F])[F] + [OH][In]([OH])([OH])<-[OH2]", "free_energy_at_25_C_kJ_per_mol": {"ωB97M-V": 7.0, "PBE0-D3(BJ)": 13.2, "r²SCAN-D4": 9.7, "LC-ωPBE-D3(BJ)": 8.3, "CCSD(T)": 10.3, "ωB97M-V in C-PCM": 17.5}, "energy_without_thermal_terms_by_ωB97M-V_kJ_per_mol": 27.7}, "starts_in_the_search": 11700, "series": ["MF₂(H₂O)–OM(OH)₂(H₂O), in which what changes is the element M", "InF₂(H₂O)–OIn(OH)₂(H₂O) with each etchant"], "structures_ang": {"the separate cluster": ["O 1.455 0.121 -2.540", "In 1.327 -0.448 -0.591", "O -0.457 -1.695 -0.460", "O 2.696 -1.339 0.618", "O 0.525 1.261 0.388", "In -1.472 1.503 1.004", "O -2.340 -0.294 0.511", "F -2.217 3.145 0.092", "F -1.458 1.892 2.985", "H 1.943 -0.552 -3.041", "H -0.334 -2.479 0.102", "H 1.163 1.693 0.980", "H 3.524 -1.465 0.128", "H -1.268 -1.174 -0.079", "H -3.086 -0.170 -0.097"], "the reactants' complex": ["O -1.734 -2.855 1.882", "In -0.712 -1.211 1.216", "O 0.367 0.149 2.370", "O 1.241 -2.254 0.675", "O -0.749 -0.652 -0.830", "In -0.209 1.411 -1.373", "O 1.372 1.379 0.275", "F 0.629 3.215 -1.993", "F -1.433 1.323 -3.060", "F 2.745 -0.683 -0.612", "O 1.435 0.309 -2.559", "O -2.490 0.189 1.400", "O -1.622 2.153 0.033", "H -1.162 -3.635 1.817", "H -0.241 0.679 2.909", "H 0.982 1.031 1.138", "H 1.735 -2.574 1.447", "H -0.259 -1.286 -1.375", "H 2.019 0.668 0.018", "H 2.035 -0.140 -1.882", "H 2.001 0.915 -3.063", "H -3.290 -0.172 0.986", "H -2.220 1.020 0.836", "H -2.313 2.659 -0.419", "H 1.872 -1.638 0.165"], "saddle 1": ["O 0.100 -2.732 2.484", "In 0.211 -1.005 1.385", "O -1.720 -0.298 2.309", "O 1.068 0.827 1.872", "O -0.710 -0.735 -0.508", "In -1.533 1.210 -1.051", "O 0.227 2.225 -0.181", "F -2.073 3.080 -1.771", "F -2.069 0.371 -2.856", "F 1.115 1.513 -2.390", "O 1.555 -0.953 -2.184", "O 2.107 -1.730 0.277", "O -2.939 1.012 0.493", "H 0.840 -3.309 2.244", "H -3.275 1.876 0.773", "H 2.035 0.759 1.860", "H 0.814 2.034 -0.982", "H -0.094 -1.016 -1.214", "H 0.608 1.719 0.610", "H 1.893 -1.330 -3.009", "H 1.430 0.044 -2.330", "H 2.916 -1.330 0.635", "H 2.049 -1.440 -0.681", "H -2.284 -1.035 2.593", "H -2.269 0.244 1.621"], "intermediate 1": ["O 0.756 -2.823 2.328", "In 0.406 -1.032 1.362", "O -1.263 -0.240 2.441", "O 1.438 0.787 1.537", "O -0.709 -0.923 -0.465", "In -1.476 0.959 -1.227", "O 0.176 2.148 -0.228", "F -2.211 2.823 -1.774", "F -0.158 0.783 -2.870", "F -3.037 -0.024 -2.194", "O 2.197 -0.134 -2.168", "O 2.170 -1.705 -0.013", "O -2.600 1.038 0.712", "H 0.100 -2.930 3.033", "H -1.803 -0.954 2.811", "H -0.169 2.946 0.203", "H 2.363 0.685 1.267", "H -0.239 -1.386 -1.174", "H 0.713 1.642 0.489", "H 2.585 -0.550 -2.952", "H 1.305 0.198 -2.458", "H 2.180 -1.155 -0.851", "H 2.080 -2.627 -0.301", "H -2.723 1.945 1.032", "H -2.081 0.526 1.461"], "saddle 2": ["O -1.983 -0.490 -0.768", "In -1.049 -0.698 1.091", "O 0.119 -2.455 0.254", "O -2.061 -1.707 2.574", "O 0.753 0.266 1.473", "In 1.662 0.577 -1.612", "O -0.198 -0.248 -2.546", "F 3.175 1.459 -0.502", "F 2.532 0.854 -3.460", "F 0.487 2.279 -1.429", "O 0.042 2.808 1.150", "O -2.085 1.277 1.727", "O 2.066 -1.389 -1.014", "H -2.578 0.276 -0.766", "H 0.916 -2.070 -0.275", "H -1.727 -2.616 2.630", "H -0.051 -1.141 -2.899", "H 1.512 -0.307 1.296", "H -0.955 -0.344 -1.841", "H 0.506 1.959 1.372", "H 0.114 2.802 0.168", "H -1.412 1.995 1.541", "H -2.262 1.319 2.681", "H 2.871 -1.417 -0.474", "H -0.394 -2.990 -0.373"], "the products' complex": ["O -1.526 -0.884 -0.793", "In -1.243 -0.549 1.267", "O 0.620 -1.590 1.400", "O -2.375 -1.540 2.689", "O -0.265 1.276 1.605", "In 2.174 0.534 -1.668", "O -0.028 0.829 -1.936", "F 4.197 0.286 -1.254", "F 2.265 -0.362 -3.544", "F 2.398 2.468 -2.402", "O 1.964 1.371 0.394", "O -3.239 0.808 1.164", "O 1.766 -1.492 -0.835", "H 1.226 -2.020 -1.443", "H -2.446 -0.707 -1.039", "H -1.847 -2.271 3.045", "H -0.647 0.132 -1.484", "H -0.827 2.032 1.382", "H -0.319 1.696 -1.611", "H 2.599 0.984 1.016", "H 1.040 1.334 0.865", "H -4.039 0.279 1.010", "H -3.214 1.442 0.428", "H 1.286 -1.542 0.098", "H 0.480 -2.516 1.646"], "saddle 3": ["O 0.697 1.563 -1.053", "In 1.091 -0.499 -1.212", "O -0.245 -1.253 -2.701", "O 2.792 -0.523 -2.452", "O -0.863 -0.738 0.134", "In -1.129 0.293 2.089", "O 1.027 -0.230 2.482", "F -1.177 1.256 3.929", "F -3.060 0.864 1.563", "F -1.668 -1.564 2.861", "O -2.364 -0.537 -1.740", "O 1.878 -1.519 0.450", "O -0.312 2.152 1.167", "H 1.491 2.076 -1.267", "H -0.998 2.823 1.024", "H 3.576 -0.686 -1.908", "H 1.435 -0.745 1.687", "H -0.910 -1.684 0.352", "H 1.574 0.562 2.601", "H -1.762 -0.572 -0.743", "H -2.569 0.391 -1.938", "H -1.491 -0.824 -2.344", "H 2.840 -1.600 0.365", "H 0.117 1.956 0.234", "H 0.029 -0.961 -3.583"], "intermediate 2": ["O 2.600 -0.812 2.922", "In 1.375 -0.874 1.212", "O -0.466 -0.172 1.956", "O 2.481 0.479 0.046", "O -0.039 -0.696 -0.876", "In -0.946 1.330 -1.616", "O 1.046 2.169 -1.135", "F -1.684 3.188 -2.138", "F -0.331 0.783 -3.510", "F -2.802 0.354 -1.800", "O -2.328 -1.944 -0.618", "O 1.344 -2.854 0.590", "O -1.379 1.666 0.519", "H 2.221 -1.383 3.607", "H -1.014 0.904 1.146", "H 3.167 0.897 0.589", "H 1.523 2.456 -1.929", "H 0.479 -1.103 -1.591", "H 1.670 1.485 -0.643", "H -0.829 -1.307 -0.726", "H -2.710 -1.127 -1.030", "H -2.629 -1.936 0.303", "H 1.937 -3.363 1.162", "H -2.332 1.732 0.690", "H -0.352 0.127 2.871"], "saddle 4": ["O -0.409 -1.041 3.393", "In -0.440 0.018 1.573", "O -0.994 -1.781 0.289", "O -2.401 0.733 1.679", "O -0.480 1.235 -0.424", "In 0.577 -0.002 -2.741", "O 1.983 -1.019 -1.332", "F 1.743 -0.528 -4.352", "F 1.507 1.721 -1.999", "F -0.770 1.167 -3.802", "O 0.258 2.055 2.575", "O 1.590 -0.191 1.005", "O -0.794 -1.505 -2.261", "H 0.449 -1.477 3.497", "H -1.893 -2.093 0.477", "H -2.809 0.397 2.490", "H 1.827 -0.707 -0.341", "H 0.316 1.720 -0.750", "H 1.845 -1.979 -1.336", "H 1.078 2.397 2.180", "H -0.395 2.765 2.461", "H -1.237 1.831 -0.538", "H 2.047 -0.754 1.648", "H -1.655 -1.307 -2.659", "H -0.945 -1.656 -0.729"]}, "run_times": ["search by a learned potential (OrbMol-v2) plus a model of solvation (25 atoms): 626 s on 32 vCPUs (AMD EPYC).", "convergence of saddles, with the descents to their ends, by B3LYP-D4 in C-PCM water, in PySCF, 6 runs (25 atoms): 492 to 1,090 s each on 16 vCPUs (AMD EPYC, Intel Xeon).", "relaxation of the lowest candidates by B3LYP-D4 in C-PCM water, in PySCF, 6 runs (25 atoms): 255 to 537 s each on 16 vCPUs (AMD EPYC).", "search by a learned potential (OrbMol-v2) plus a model of solvation, 7 runs (10 to 25 atoms): 68 to 1,145 s each on 16 vCPUs (AMD EPYC, Intel Xeon).", "vibrations by B3LYP-D4 in C-PCM water, in PySCF, 9 runs (25 atoms): 420 to 865 s each on 32 vCPUs (AMD EPYC, Intel Xeon).", "def2-TZVPD single points in PySCF, in four functionals in SMD water, and in ωB97M-V also in C-PCM and a vacuum, 11 runs (25 atoms): 576 to 794 s each on 8 vCPUs (AMD EPYC).", "relaxation of the lowest candidates by B3LYP-D4 in C-PCM water, in PySCF, 3 runs (15 atoms): 121 to 357 s each on 8 vCPUs (AMD EPYC, Intel Xeon).", "vibrations by B3LYP-D4 in C-PCM water, in PySCF, 2 runs (15 atoms): 241 to 536 s each on 16 vCPUs (AMD EPYC).", "def2-TZVPD single points in PySCF, in four functionals in SMD water, and in ωB97M-V also in C-PCM and a vacuum, 6 runs (2 to 15 atoms): 11 to 507 s each on 4 vCPUs (AMD EPYC, Intel Xeon).", "relaxation of the lowest candidates by B3LYP-D4 in C-PCM water, in PySCF, 4 runs (2 to 10 atoms): 12 to 154 s each on 4 vCPUs (AMD EPYC, Intel Xeon).", "vibrations by B3LYP-D4 in C-PCM water, in PySCF, 4 runs (2 to 10 atoms): 7 to 196 s each on 4 vCPUs (AMD EPYC, Intel Xeon).", "search by a learned potential (OrbMol-v2) plus a model of solvation, 3 runs (2 to 10 atoms): 11 to 211 s each on 4 vCPUs (AMD EPYC)."]}